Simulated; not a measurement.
{"formula": "Ce8CoS17", "space_group": "C2/m", "property": "orbital make-up of the electronic states", "method": {"name": "r²SCAN, with Löwdin's projections of the states", "program": "our DFT code", "known_error": "In our tests on 61 crystals, our DFT code and VASP agreed within 0.05 eV on a centre and 1 point on a share nine times in ten, but another choice of orbitals often changes a share by 10 to 60% of itself, and typically moves a centre by 0.1 eV, or by 0.3 for an early metal's d and 0.7 for a metal's p."}, "notes": ["Our DFT code projects the states on free atoms' orbitals, made orthogonal by Löwdin's method, and our own script averages over energy, so counts and shares are approximate.", "A shell's centre is the mean energy of the middle 80% of its filled states, over all its element's atoms, and its marks are the means around their 10% and 90% points. Its count includes its share of the bonds, so a formally empty shell has one too.", "Energies are from the valence-band top, and states are counted down to −12 eV, or −17 for Ce 5d and S 3p. A shell may have gaps between its marks, so its centre is a mean and needn't be a level. Weight in a distant band can pull a mark far out, and the centre too.", "The shares of the highest filled and the lowest empty state are means over any states that are degenerate with them. Those within 0.3 eV can differ, since a flatter band nearby can outweigh that state.", "The rest of the states lies in shells that aren't named, such as most elements' outer s, or in no orbital, as between the atoms. Most metals' empty p shells aren't projected on, so their neighbours' counts and shares take in part of that weight.", "The d shell of Ce is wide enough to take in part of the neighbours' states, so its weight in the filled states can be too high.", "These states are calculated without spin–orbit coupling, which would split Ce 4f.", "The remaining notes are on the crystal's structure and ground state.", "r²SCAN leaves the 4f electron of trivalent Ce at the Fermi level, which can make an insulator a metal. A partly filled 4f shell has several states in r²SCAN, and a calculation can end in one that is up to 0.1 eV per atom above the lowest.", "Beside the open 4f shell of trivalent Ce, Eu or Yb, the gap in r²SCAN usually opens at the 4f levels, and was 4 to 8 times too narrow in our tests on five oxides.", "r²SCAN can choose the wrong magnetic order, or give one to a crystal that really has none."], "caution": "The crystal's structure or ground state is in some doubt; see the notes after the results.", "structure": {"cell": {"a": 13.33, "b": 8.47, "c": 10.475, "beta": 100.82}, "sites": [["Ce", "4i", 0.205, 0, 0.4527], ["Ce", "4i", 0.3187, 0, 0.9751], ["Ce", "8j", 0.0593, 0.2447, 0.7061], ["Co", "2a", 0, 0, 0], ["S", "2c", 0, 0, 0.5], ["S", "4i", 0.0527, 0, 0.2175], ["S", "4i", 0.2089, 0, 0.7179], ["S", "4i", 0.3011, 0, 0.2426], ["S", "4i", 0.48, 0, 0.8284], ["S", "8j", 0.1267, 0.3037, 0.4668], ["S", "8j", 0.127, 0.1826, 0.9743]], "relaxed_in": "r²SCAN", "starting_structure": "a guess, made by putting other elements into another crystal's structure, and relaxing or resizing it with learned potentials"}, "values": {"filled_shells": {"Ce 5d": {"electrons_per_atom": 2.1, "centre_eV": null, "lower_mark_eV": null, "upper_mark_eV": -1.7}, "Ce 4f": {"electrons_per_atom": 1.0, "centre_eV": -1.45, "lower_mark_eV": -2.9, "upper_mark_eV": -0.2}, "Co 3d": {"electrons_per_atom": 7.6, "centre_eV": -2.06, "lower_mark_eV": -4.0, "upper_mark_eV": -0.8}, "S 3p": {"electrons_per_atom": 4.4, "centre_eV": -2.69, "lower_mark_eV": -4.4, "upper_mark_eV": -1.2}}, "shares_within_0.3_eV_of_the_valence_band_top_percent": {"Ce 4f": 97, "S 3p": 2, "Ce 5d": 1, "Co 3d": 1}, "shares_within_0.3_eV_of_the_conduction_band_bottom_percent": {"Ce 4f": 96, "Ce 5d": 1, "S 3p": 1, "Co 3d": 1, "the rest": 1}, "shares_of_the_highest_filled_state_percent": {"Ce 4f": 96, "S 3p": 2, "Ce 5d": 1, "Co 3d": 1}, "shares_of_the_lowest_empty_state_percent": {"Ce 4f": 93, "S 3p": 5, "Ce 5d": 2, "the rest": 1}}, "ground_state": {"method": "r²SCAN", "program": "our DFT code", "energy_above_hull_meV_per_atom": 45, "magnetic_order": "antiferromagnetic", "kind_of_order_is_decided_in_this_method": false}, "notes_on_the_results": {"notes": ["Part of Ce 5d lies far down, among the s bands, which pull its lower mark down to −12.3 eV, and can pull its centre too, which comes out at −4.28 eV, so neither is given as a value.", "The remaining notes are on the crystal's structure and ground state.", "The magnetic order is undecided, since the lowest states are too close to rank with confidence."]}, "run_times": {"this_property": ["Our DFT code, r²SCAN single point with density of states (52 atoms, 60 k-points, 200-point k-mesh for the density of states, spin-polarised): 35 min on 16 vCPUs (Intel Xeon)."]}}